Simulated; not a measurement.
{"formula": "C32H28Cl4CuN6O2", "space_group": "P-1", "property": "magnetic ground state among collinear orders", "method": {"name": "r²SCAN+rVV10", "program": "dft", "known_error": "On insulators without a U in our tests, it told rightly whether a magnet has a net moment or is an antiferromagnet in 124 of 135, missed measured ordered moments by 0.4 μB on average, and gave an order to 9 of 22 that really have none. Its competing phases and elements may have used any of our builds. Put on one zero, their energies agreed within 0.13 meV per atom in nine of ten, but about one magnetic run in fifty ended in another state."}, "notes": ["The moments are spins alone, and a site's is that within a sphere whose radius is about 0.4 of its atom's shortest bond.", "A label such as N2 counts that element's sites, in the structure's order.", "Without a U, the gap in r²SCAN+rVV10 of a compound with moments on an open d shell can be several times too narrow."], "caution": "Some of these results are doubtful; see the notes after them.", "values": {"magnetic_order": "ferromagnetic", "kind_of_order_is_decided_in_this_method": false, "net_moment_μB_per_formula_unit": 1.0, "magnetisation_T": 0.015, "site_moments_μB": {"N2": 0.05, "Cu": 0.6, "Cl2": 0.1}, "list_of_orders": [{"order": "spins opposed in all of the Cu–Cu pairs at 7.02 Å, all at 8.26 Å and all at 14.15 Å", "energy_meV_per_magnetic_atom": -0.3}, {"order": "spins opposed in all of the Cu–Cu pairs at 7.02 Å, all at 8.26 Å and none at 14.15 Å", "energy_meV_per_magnetic_atom": -0.3}, {"order": "spins opposed in none of the Cu–Cu pairs at 7.02 Å, all at 8.26 Å and all at 14.15 Å", "energy_meV_per_magnetic_atom": -0.3}, {"order": "spins opposed in none of the Cu–Cu pairs at 7.02 Å, all at 8.26 Å and none at 14.15 Å", "energy_meV_per_magnetic_atom": -0.3}, {"order": "parallel spins", "energy_meV_per_magnetic_atom": 0}]}, "structure": {"cell": {"a": 7.015, "b": 8.255, "c": 14.151, "alpha": 73.52, "beta": 80.69, "gamma": 80.25}, "sites": [["N", "2i", 0.0663, 0.2282, 0.112], ["N", "2i", 0.1143, 0.1772, 0.031], ["N", "2i", 0.1524, 0.3668, 0.0966], ["H", "2i", -0.0037, 0.4216, 0.2218], ["H", "2i", 0.0795, 0.9283, 0.4103], ["H", "2i", 0.1065, 0.8828, 0.2418], ["H", "2i", 0.1126, 0.5905, 0.1384], ["H", "2i", 0.1464, 0.5586, 0.3334], ["H", "2i", 0.2346, 0.0952, 0.4791], ["H", "2i", 0.2382, 0.7933, 0.7502], ["H", "2i", 0.328, 0.5182, 0.979], ["H", "2i", 0.3639, 0.3584, 0.8141], ["H", "2i", 0.4328, 0.1413, 0.8779], ["H", "2i", 0.4194, 0.5151, 0.4312], ["H", "2i", 0.4948, 0.1945, 0.7074], ["H", "2i", 0.521, 0.1494, 0.5411], ["H", "2i", 0.4907, 0.25, 0.1521], ["Cu", "1a", 0, 0, 0], ["C", "2i", 0.0289, 0.1253, 0.7088], ["C", "2i", 0.0459, 0.0999, 0.615], ["C", "2i", 0.1307, 0.4539, 0.1742], ["C", "2i", 0.1897, 0.1629, 0.7414], ["C", "2i", 0.2222, 0.111, 0.5534], ["C", "2i", 0.2311, 0.2809, 0.9635], ["C", "2i", 0.2545, 0.4062, 0.0054], ["C", "2i", 0.2814, 0.4824, 0.3144], ["C", "2i", 0.2998, 0.4108, 0.2345], ["C", "2i", 0.3119, 0.2451, 0.8669], ["C", "2i", 0.3684, 0.1688, 0.682], ["C", "2i", 0.3826, 0.1431, 0.5879], ["C", "2i", 0.3723, 0.7153, 0.7323], ["C", "2i", 0.3924, 0.6382, 0.6555], ["C", "2i", 0.4345, 0.4585, 0.3697], ["C", "2i", 0.4722, 0.31, 0.2126], ["O", "2i", 0.1562, 0.1945, 0.8326], ["Cl", "2i", 0.1966, 0.6603, 0.5889], ["Cl", "2i", 0.2929, 0.8302, 0.0091]], "relaxed_in": "r²SCAN+rVV10", "starting_structure": "a measured one from the Crystallography Open Database"}, "ground_state": {"method": "r²SCAN+rVV10", "program": "dft", "energy_above_hull_meV_per_atom": 300}, "notes_on_the_results": {"notes": ["By their coarse meshes of k-points, the list's energies can be several meV off.", "Its volume ends 6% smaller than in the measured structure from which it began. The calculation leaves out thermal and zero-point expansion.", "The magnetic order is undecided, since the lowest states are too close to rank with confidence. One of them has opposed spins and no net moment, and the values are for another. The spins lie 7.0 Å or more apart and hardly couple, so they would be paramagnetic at all but the lowest temperatures.", "No state is clearly lower than this one, of those found from nine collinear starts. The list's distances and energies, per Cu, are from rougher runs with fewer k-points, on the structure relaxed from parallel spins. With the full k-points, and relaxed only where that promised a gain, the best other state lies 0.3 meV per Cu lower. That is so slight that parallel spins are shown by convention. The gap depends on the order: in r²SCAN+rVV10 and on the same k-points, another state, with opposed spins and no net moment, has a gap that is 0.08 eV wider. The list leaves out further states, from −0.1 up."]}}